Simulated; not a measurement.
{"formula": "CaCr2Al20", "space_group": "Fd-3m", "property": "shifts of the vibrations at Γ with pressure", "method": {"name": "harmonic modes at Γ, from force constants by displacements in r²SCAN, in cells with 2% less and more volume, with the shape and atoms relaxed, in the same magnetic order", "program": "The DFT code, with our own scripts for the modes and their slopes", "known_error": "In our only test on a metal, Sb, the slope was nearly twice the measured one, while in 14 insulators without moments, half of 62 measured slopes, all under 10 cm⁻¹ per GPa, were met within 0.4."}, "notes": ["A Grüneisen parameter is −d ln ν/d ln V, and a slope is that times the frequency over the bulk modulus, both at zero pressure and 0 K.", "In our tests, two codes' Grüneisen parameters differed by up to 0.15 for lines above 170 cm⁻¹, and mostly by up to 0.4 for those from 90 to 150, and none under 90 was compared. For a line near 90 cm⁻¹ that pressure softens fast, they were −5.9 and −4.4.", "In our tests on 20 non-magnetic metals in r²SCAN, 1.5 times the k-points along each axis changed the highest line's Grüneisen parameter by 3% or less in 18, and by 10 and 14% in the other two.", "The k-points can move a metal's low modes far: in our tests a denser mesh raised one by half in one metal, and made a large imaginary one real in another.", "The remaining notes are on the crystal's structure and ground state.", "r²SCAN puts the magnetic metals Cr, Fe and Co too low in energy beside many of their compounds, so one that has been made can seem unstable, most of all where that element is among its competing phases.", "r²SCAN can give a metal moments that are too large, or that the real one lacks, and can choose the wrong order."], "caution": "Some of these results are doubtful; see the notes after them.", "values": {"highest_mode_slope_cm-1_per_GPa": 7.3, "highest_mode_gruneisen_parameter": 1.54, "least_gruneisen_parameter_of_modes_from_50_cm-1": 0.7, "modes": [{"frequency_cm-1": 94, "symmetry": "T2u", "allowed_in": "neither Raman nor infrared", "gruneisen_parameter": 2.2, "slope_cm-1_per_GPa": 2.4, "kinetic_energy_and_motion": "Al 94%"}, {"frequency_cm-1": 95, "symmetry": "A2g", "allowed_in": "neither Raman nor infrared", "gruneisen_parameter": 0.7, "slope_cm-1_per_GPa": 0.7, "kinetic_energy_and_motion": "Al 100%"}, {"frequency_cm-1": 107, "symmetry": "Eu", "allowed_in": "neither Raman nor infrared", "gruneisen_parameter": 4.5, "slope_cm-1_per_GPa": 5.5, "kinetic_energy_and_motion": "Al 100%"}, {"frequency_cm-1": 116, "symmetry": "T2u", "allowed_in": "neither Raman nor infrared", "gruneisen_parameter": 3.3, "slope_cm-1_per_GPa": 4.4, "kinetic_energy_and_motion": "Al 96%"}, {"frequency_cm-1": 117, "symmetry": "T1u", "allowed_in": "infrared", "gruneisen_parameter": 4.2, "slope_cm-1_per_GPa": 5.6, "kinetic_energy_and_motion": "Al 95%"}, {"frequency_cm-1": 123, "symmetry": "T1g", "allowed_in": "neither Raman nor infrared", "gruneisen_parameter": 1.6, "slope_cm-1_per_GPa": 2.3, "kinetic_energy_and_motion": "Al 100%"}, {"frequency_cm-1": 149, "symmetry": "T1u", "allowed_in": "infrared", "gruneisen_parameter": 2.0, "slope_cm-1_per_GPa": 3.3, "kinetic_energy_and_motion": "Ca 48%, Al 42%"}, {"frequency_cm-1": 156, "symmetry": "Eg", "allowed_in": "Raman", "gruneisen_parameter": 1.7, "slope_cm-1_per_GPa": 3.0, "kinetic_energy_and_motion": "Al 100%"}, {"frequency_cm-1": 157, "symmetry": "T2g", "allowed_in": "Raman", "gruneisen_parameter": 1.7, "slope_cm-1_per_GPa": 3.1, "kinetic_energy_and_motion": "Al 76%, Ca 24%"}, {"frequency_cm-1": 163, "symmetry": "Eu", "allowed_in": "neither Raman nor infrared", "gruneisen_parameter": 1.5, "slope_cm-1_per_GPa": 2.7, "kinetic_energy_and_motion": "Al 90%"}, {"frequency_cm-1": 165, "symmetry": "T2u", "allowed_in": "neither Raman nor infrared", "gruneisen_parameter": 1.6, "slope_cm-1_per_GPa": 3.0, "kinetic_energy_and_motion": "Al 82%, Cr 18%"}, {"frequency_cm-1": 176, "symmetry": "T1g", "allowed_in": "neither Raman nor infrared", "gruneisen_parameter": 1.32, "slope_cm-1_per_GPa": 2.6, "kinetic_energy_and_motion": "Al 100%"}, {"frequency_cm-1": 178, "symmetry": "T1g", "allowed_in": "neither Raman nor infrared", "gruneisen_parameter": 1.74, "slope_cm-1_per_GPa": 3.5, "kinetic_energy_and_motion": "Al 100%"}, {"frequency_cm-1": 179, "symmetry": "T2g", "allowed_in": "Raman", "gruneisen_parameter": 1.67, "slope_cm-1_per_GPa": 3.4, "kinetic_energy_and_motion": "Al 64%, Ca 36%"}, {"frequency_cm-1": 182, "symmetry": "T1u", "allowed_in": "infrared", "gruneisen_parameter": 1.94, "slope_cm-1_per_GPa": 4.0, "kinetic_energy_and_motion": "Al 89%"}, {"frequency_cm-1": 194, "symmetry": "Eu", "allowed_in": "neither Raman nor infrared", "gruneisen_parameter": 1.83, "slope_cm-1_per_GPa": 4.0, "kinetic_energy_and_motion": "Al 68%, Cr 32%"}, {"frequency_cm-1": 195, "symmetry": "A1u", "allowed_in": "neither Raman nor infrared", "gruneisen_parameter": 1.93, "slope_cm-1_per_GPa": 4.3, "kinetic_energy_and_motion": "Al 100%"}, {"frequency_cm-1": 199, "symmetry": "T2u", "allowed_in": "neither Raman nor infrared", "gruneisen_parameter": 1.7, "slope_cm-1_per_GPa": 3.8, "kinetic_energy_and_motion": "Al 61%, Cr 39%"}, {"frequency_cm-1": 205, "symmetry": "T2g", "allowed_in": "Raman", "gruneisen_parameter": 1.82, "slope_cm-1_per_GPa": 4.2, "kinetic_energy_and_motion": "Al 80%, Ca 20%"}, {"frequency_cm-1": 207, "symmetry": "T2u", "allowed_in": "neither Raman nor infrared", "gruneisen_parameter": 1.85, "slope_cm-1_per_GPa": 4.3, "kinetic_energy_and_motion": "Al 82%, Cr 18%"}, {"frequency_cm-1": 212, "symmetry": "T1u", "allowed_in": "infrared", "gruneisen_parameter": 1.86, "slope_cm-1_per_GPa": 4.5, "kinetic_energy_and_motion": "Al 88%"}, {"frequency_cm-1": 213, "symmetry": "Eg", "allowed_in": "Raman", "gruneisen_parameter": 1.76, "slope_cm-1_per_GPa": 4.3, "kinetic_energy_and_motion": "Al 100%"}, {"frequency_cm-1": 223, "symmetry": "A2u", "allowed_in": "neither Raman nor infrared", "gruneisen_parameter": 1.58, "slope_cm-1_per_GPa": 4.0, "kinetic_energy_and_motion": "Al 100%"}, {"frequency_cm-1": 223, "symmetry": "Eu", "allowed_in": "neither Raman nor infrared", "gruneisen_parameter": 1.84, "slope_cm-1_per_GPa": 4.7, "kinetic_energy_and_motion": "Cr 54%, Al 46%"}, {"frequency_cm-1": 224, "symmetry": "T1u", "allowed_in": "infrared", "gruneisen_parameter": 1.66, "slope_cm-1_per_GPa": 4.2, "kinetic_energy_and_motion": "Cr 68%, Al 32%"}, {"frequency_cm-1": 232, "symmetry": "T2g", "allowed_in": "Raman", "gruneisen_parameter": 1.91, "slope_cm-1_per_GPa": 5.0, "kinetic_energy_and_motion": "Al 90%"}, {"frequency_cm-1": 234, "symmetry": "T1u", "allowed_in": "infrared", "gruneisen_parameter": 1.5, "slope_cm-1_per_GPa": 4.0, "kinetic_energy_and_motion": "Al 76%, Cr 22%"}, {"frequency_cm-1": 244, "symmetry": "T1g", "allowed_in": "neither Raman nor infrared", "gruneisen_parameter": 1.64, "slope_cm-1_per_GPa": 4.5, "kinetic_energy_and_motion": "Al 100%"}, {"frequency_cm-1": 252, "symmetry": "T2u", "allowed_in": "neither Raman nor infrared", "gruneisen_parameter": 1.52, "slope_cm-1_per_GPa": 4.3, "kinetic_energy_and_motion": "Al 98%"}, {"frequency_cm-1": 258, "symmetry": "T2g", "allowed_in": "Raman", "gruneisen_parameter": 1.72, "slope_cm-1_per_GPa": 5.0, "kinetic_energy_and_motion": "Al 91%"}, {"frequency_cm-1": 258, "symmetry": "T1u", "allowed_in": "infrared", "gruneisen_parameter": 1.67, "slope_cm-1_per_GPa": 4.9, "kinetic_energy_and_motion": "Al 85%"}, {"frequency_cm-1": 260, "symmetry": "T1g", "allowed_in": "neither Raman nor infrared", "gruneisen_parameter": 1.48, "slope_cm-1_per_GPa": 4.4, "kinetic_energy_and_motion": "Al 100%"}, {"frequency_cm-1": 263, "symmetry": "T1u", "allowed_in": "infrared", "gruneisen_parameter": 1.55, "slope_cm-1_per_GPa": 4.6, "kinetic_energy_and_motion": "Al 59%, Cr 27%"}, {"frequency_cm-1": 264, "symmetry": "A2u", "allowed_in": "neither Raman nor infrared", "gruneisen_parameter": 1.81, "slope_cm-1_per_GPa": 5.4, "kinetic_energy_and_motion": "Al 93%"}, {"frequency_cm-1": 265, "symmetry": "A1g", "allowed_in": "Raman", "gruneisen_parameter": 1.88, "slope_cm-1_per_GPa": 5.7, "kinetic_energy_and_motion": "Al 100%"}, {"frequency_cm-1": 278, "symmetry": "A2u", "allowed_in": "neither Raman nor infrared", "gruneisen_parameter": 1.74, "slope_cm-1_per_GPa": 5.5, "kinetic_energy_and_motion": "Al 54%, Cr 46%"}, {"frequency_cm-1": 280, "symmetry": "Eg", "allowed_in": "Raman", "gruneisen_parameter": 1.75, "slope_cm-1_per_GPa": 5.5, "kinetic_energy_and_motion": "Al 100%"}, {"frequency_cm-1": 288, "symmetry": "T2u", "allowed_in": "neither Raman nor infrared", "gruneisen_parameter": 1.84, "slope_cm-1_per_GPa": 6.0, "kinetic_energy_and_motion": "Al 99%"}, {"frequency_cm-1": 290, "symmetry": "T1u", "allowed_in": "infrared", "gruneisen_parameter": 1.67, "slope_cm-1_per_GPa": 5.5, "kinetic_energy_and_motion": "Al 98%"}, {"frequency_cm-1": 293, "symmetry": "Eu", "allowed_in": "neither Raman nor infrared", "gruneisen_parameter": 1.77, "slope_cm-1_per_GPa": 5.9, "kinetic_energy_and_motion": "Al 97%"}, {"frequency_cm-1": 297, "symmetry": "A2u", "allowed_in": "neither Raman nor infrared", "gruneisen_parameter": 1.72, "slope_cm-1_per_GPa": 5.8, "kinetic_energy_and_motion": "Al 54%, Cr 46%"}, {"frequency_cm-1": 305, "symmetry": "T2g", "allowed_in": "Raman", "gruneisen_parameter": 1.73, "slope_cm-1_per_GPa": 6.0, "kinetic_energy_and_motion": "Al 99%"}, {"frequency_cm-1": 311, "symmetry": "A1g", "allowed_in": "Raman", "gruneisen_parameter": 2.04, "slope_cm-1_per_GPa": 7.2, "kinetic_energy_and_motion": "Al 100%"}, {"frequency_cm-1": 312, "symmetry": "Eu", "allowed_in": "neither Raman nor infrared", "gruneisen_parameter": 1.75, "slope_cm-1_per_GPa": 6.2, "kinetic_energy_and_motion": "Al 99%"}, {"frequency_cm-1": 319, "symmetry": "T1u", "allowed_in": "infrared", "gruneisen_parameter": 1.71, "slope_cm-1_per_GPa": 6.2, "kinetic_energy_and_motion": "Al 81%"}, {"frequency_cm-1": 322, "symmetry": "T2g", "allowed_in": "Raman", "gruneisen_parameter": 1.75, "slope_cm-1_per_GPa": 6.4, "kinetic_energy_and_motion": "Al 100%"}, {"frequency_cm-1": 330, "symmetry": "T2g", "allowed_in": "Raman", "gruneisen_parameter": 1.68, "slope_cm-1_per_GPa": 6.3, "kinetic_energy_and_motion": "Al 99%"}, {"frequency_cm-1": 333, "symmetry": "Eg", "allowed_in": "Raman", "gruneisen_parameter": 1.72, "slope_cm-1_per_GPa": 6.5, "kinetic_energy_and_motion": "Al 100%"}, {"frequency_cm-1": 354, "symmetry": "T1g", "allowed_in": "neither Raman nor infrared", "gruneisen_parameter": 1.36, "slope_cm-1_per_GPa": 5.5, "kinetic_energy_and_motion": "Al 100%"}, {"frequency_cm-1": 362, "symmetry": "T1u", "allowed_in": "infrared", "gruneisen_parameter": 1.77, "slope_cm-1_per_GPa": 7.3, "kinetic_energy_and_motion": "Al 99%"}, {"frequency_cm-1": 374, "symmetry": "T2u", "allowed_in": "neither Raman nor infrared", "gruneisen_parameter": 1.47, "slope_cm-1_per_GPa": 6.2, "kinetic_energy_and_motion": "Al 88%"}, {"frequency_cm-1": 385, "symmetry": "A2u", "allowed_in": "neither Raman nor infrared", "gruneisen_parameter": 1.73, "slope_cm-1_per_GPa": 7.5, "kinetic_energy_and_motion": "Al 100%"}, {"frequency_cm-1": 386, "symmetry": "A1g", "allowed_in": "Raman", "gruneisen_parameter": 1.57, "slope_cm-1_per_GPa": 6.8, "kinetic_energy_and_motion": "Al 100%"}, {"frequency_cm-1": 403, "symmetry": "T2g", "allowed_in": "Raman", "gruneisen_parameter": 1.56, "slope_cm-1_per_GPa": 7.1, "kinetic_energy_and_motion": "Al 100%"}, {"frequency_cm-1": 417, "symmetry": "T1u", "allowed_in": "infrared", "gruneisen_parameter": 1.54, "slope_cm-1_per_GPa": 7.3, "kinetic_energy_and_motion": "Al 78%, Cr 22%"}], "bulk_modulus_GPa": 88}, "structure": {"origin_choice": 2, "cell": {"a": 14.382}, "sites": [["Ca", "8a", 0.125, 0.125, 0.125], ["Cr", "16d", 0.5, 0.5, 0.5], ["Al", "16c", 0, 0, 0], ["Al", "48f", 0.4884, 0.125, 0.125], ["Al", "96g", 0.0584, 0.0584, 0.3262]], "relaxed_in": "r²SCAN", "starting_structure": "a calculated one from the Materials Project"}, "ground_state": {"method": "r²SCAN", "program": "dft", "energy_above_hull_meV_per_atom": 6, "magnetic_order": "ferromagnetic"}, "notes_on_the_results": {"notes": ["If it's really a metal, free electrons largely hide the infrared lines.", "A separate calculation of its harmonic spectrum, by frozen waves, found no imaginary mode at its own wavevectors."]}, "run_times": {"this_property": ["r²SCAN relaxation in a fixed cell, 3 runs (46 atoms, 5×5×5 k-mesh, spin-polarised, 3 steps): 37 to 46 s each on 16 vCPUs (AMD EPYC), summing to 2.1 min.", "r²SCAN finite-difference Γ-point phonons with their ground state, 3 runs (46 atoms, 5×5×5 k-mesh, spin-polarised): 12 to 18 min each on 16 vCPUs (AMD EPYC), summing to 48 min.", "Together these used 13 vCPU-hours."]}}